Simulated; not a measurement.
{"formula": "Ba4Cu2O7", "space_group": "P2_1/c", "property": "dielectric response", "method": {"name": "r²SCAN perturbation theory, at 0 K", "program": "dft"}, "notes": ["In our tests on crystals that have gaps under 1.5 eV and no Pb or Bi, the electronic permittivity was up to 40% off.", "Our six compounds of Cu had electronic permittivities 15 to 38% too high.", "The indices and the reflectance, at normal incidence, hold well below the gap and above the vibrations, and the polarisability is by Clausius and Mossotti's relation. A single permittivity is a mean over directions, and the single index and the reflectance follow from the mean electronic permittivity. The principal indices are listed lowest first, and the birefringence is their spread.", "Tensors have x along a and y in the plane of a and b, and a Born tensor is that of the atom at its site's listed position, with a row for each direction of the field. An element's sites are numbered in the structure's order.", "The listed frequencies are harmonic, at Γ and transverse, with each degenerate set given once. Stability away from Γ wasn't calculated.", "The remaining notes are on the crystal's structure and ground state.", "In our tests on oxides and fluorides of Cu or Ag that is beyond divalent, the gap in r²SCAN was typically 45 to 65% narrower than HSE06's, which may itself be too wide."], "caution": "Some of these results are doubtful; see the notes after them.", "values": {"static_permittivity": 15.4, "electronic_permittivity": 6.26, "ionic_permittivity": 9.16, "refractive_index": 2.5, "principal_refractive_indices": [2.455, 2.518, 2.531], "birefringence": 0.076, "reflectance_below_the_gap": 0.184, "electronic_polarisability_Å3_per_formula_unit": 31.7, "static_permittivity_tensor": [[14.1, 0, -0.8], [0, 16.6, 0], [-0.8, 0, 15.6]], "electronic_permittivity_tensor": [[6.09, 0, -0.14], [0, 6.34, 0], [-0.14, 0, 6.34]], "born_charges_e": [{"site": "Ba1", "mean": 2.79, "tensor": [[2.73, 0.05, 0.08], [-0.17, 2.8, -0.99], [0.13, 0.08, 2.85]]}, {"site": "Ba2", "mean": 2.81, "tensor": [[2.91, 0.09, -0.02], [-0.49, 2.8, 0.56], [-0.08, -0.01, 2.71]]}, {"site": "Cu", "mean": 1.51, "tensor": [[1.91, 0.54, 0.24], [0.5, 1.16, -0.95], [0.23, -1.19, 1.47]]}, {"site": "O1", "mean": -2.67, "tensor": [[-1.72, 0.79, 0.82], [0.38, -3.03, -0.67], [0.81, -1.73, -3.27]]}, {"site": "O2", "mean": -1.48, "tensor": [[-1.12, 0.11, 0.16], [0.17, -1.91, -0.47], [0.19, -0.29, -1.42]]}, {"site": "O3", "mean": -2.15, "tensor": [[-2.87, 0.04, -0.36], [0.36, -1.67, -0.21], [-0.37, -0.21, -1.91]]}, {"site": "O4", "mean": -2.14, "tensor": [[-2.7, -0.16, -0.52], [0.32, -1.67, 0.6], [-0.51, 0.16, -2.07]]}], "infrared_active_frequencies_cm-1": [79, 79, 93, 101, 103, 122, 122, 122, 125, 135, 142, 151, 155, 165, 169, 180, 185, 214, 215, 219, 239, 256, 281, 321, 321, 337, 340, 365, 379, 400, 409, 438, 441, 486, 508, 541, 542, 590, 595], "permittivity_that_each_adds": [0.02, 0.0, 0.0, 0.01, 0.0, 0.09, 0.13, 0.02, 0.02, 2.12, 1.62, 0.48, 0.03, 1.37, 0.0, 0.0, 0.36, 0.03, 0.04, 0.01, 0.0, 0.03, 0.44, 0.79, 0.05, 0.01, 0.14, 0.23, 0.01, 0.01, 0.0, 0.05, 0.04, 0.66, 0.01, 0.23, 0.0, 0.01, 0.08], "other_optical_frequencies_cm-1": [71, 74, 89, 89, 95, 96, 107, 108, 117, 125, 129, 155, 158, 168, 170, 187, 189, 205, 209, 218, 254, 261, 274, 283, 312, 334, 364, 387, 396, 420, 467, 484, 493, 510, 560, 596], "highest_polar_longitudinal_frequency_cm-1": 611}, "structure": {"cell": {"a": 7.016, "b": 5.73, "c": 11.353, "beta": 113.91}, "sites": [["Ba", "4e", 0.2869, 0.2407, 0.9387], ["Ba", "4e", 0.2871, 0.7361, 0.7051], ["Cu", "4e", 0.0002, 0.7451, 0.3838], ["O", "2a", 0, 0, 0], ["O", "4e", -0.0001, 0.0201, 0.7232], ["O", "4e", 0.2938, 0.2399, 0.6851], ["O", "4e", 0.2943, 0.743, 0.9616]], "relaxed_in": "r²SCAN", "starting_structure": "a guess, made by putting other elements into another crystal's structure, and relaxing or resizing it with learned potentials"}, "ground_state": {"method": "r²SCAN", "program": "dft", "energy_above_hull_meV_per_atom": 0, "magnetic_order": "none"}, "notes_on_the_results": {"notes": ["The k-mesh may be coarse for the vibrations. It wasn't refined further, since a small error in their forces would change the static permittivity by under 4%.", "The least direct gap is only 1.08 eV in r²SCAN, whose gaps are usually too narrow, so the electronic permittivity and the figures that follow from it may be too large. In our tests r²SCAN's ε∞ was 7% above measurement in GaAs, but 29% in Cu₂O, whose band edge has d states.", "Of the 9.16 that the ions add to the mean permittivity, 2.12 comes from the vibration at 135 cm⁻¹ (kinetic energy 37% Cu, 35% O and 28% Ba), 1.62 from that at 142 cm⁻¹ (44% Cu, 28% O and 28% Ba) and 1.37 from that at 165 cm⁻¹ (50% O, 26% Cu and 24% Ba). The lowest vibration that adds 0.1 or more is at 122 cm⁻¹ (76% Ba and 19% Cu), and adds 0.13. The polar vibrations' mean frequency, weighted by what each adds and taken over inverse squares, is 169 cm⁻¹.", "The lowest optical vibration's kinetic energy is 83% Ba and 11% Cu, and the highest one's 83% O and 16% Cu.", "The structure's symmetry forbids piezoelectricity."], "on_the_method": {"known_error": "In our tests against measurements, in r²SCAN, electronic permittivities over 5, in transition metals' compounds, were typically 16% too high (12 crystals), and static ones under 20 in those compounds were 13% off (10, mostly measured at room temperature)."}}, "run_times": {"this_property": ["r²SCAN DFPT Γ-point phonons, permittivity and Born charges with their ground state (26 atoms, 60 k-points, further k-points of its own for the field's response): 2.5 min on 16 vCPUs (AMD EPYC)."]}}